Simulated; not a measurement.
{"formula": "Na3CeBr6", "space_group": "R3", "property": "band gap", "method": {"name": "HSE06, without phonons or spin–orbit coupling", "program": "dft", "known_error": "We have no test on such magnets, and in our tests on 44 magnetic insulators of 3d metals HSE06 missed the measured gap by 0.7 eV on average."}, "notes": ["Coordinates of k are in the reciprocal axes of the conventional cell.", "The remaining notes are on the crystal's structure and ground state.", "r²SCAN+U can choose the wrong magnetic order, or give one to a crystal that really has none."], "caution": "The crystal's structure or ground state is in some doubt; see the notes after the results.", "structure": {"cell": {"a": 7.435, "c": 20.161}, "sites": [["Na", "3a", 0, 0, 0], ["Na", "3a", 0, 0, 0.1963], ["Na", "3a", 0, 0, 0.4953], ["Ce", "3a", 0, 0, 0.6904], ["Br", "9b", 0.0022, 0.6961, 0.5977], ["Br", "9b", 0.0283, 0.351, 0.7641]], "relaxed_in": "r²SCAN+U (U = 1 eV on Ce)", "starting_structure": "a guess, made by putting other elements into another crystal's structure, and relaxing or resizing it with learned potentials"}, "values": {"band_gap_eV": 4.84, "gap_type": "direct", "valence_top_at": "zone-boundary point k = (0.5, 0, 0.5)", "conduction_bottom_at": "zone-boundary point k = (0.5, 0, 0.5)", "least_direct_gap_eV": 4.84, "sizes_of_the_largest_moments_within_atomic_spheres_μB": {"Ce": 0.99}}, "ground_state": {"method": "r²SCAN+U", "program": "dft", "energy_above_hull_meV_per_atom": 16, "band_gap_eV": 2.15, "magnetic_order": "ferromagnetic", "kind_of_order_is_decided_in_this_method": false}, "notes_on_the_results": {"notes": ["Both edges belong to the majority spin.", "The remaining notes are on the crystal's structure and ground state.", "The magnetic order is undecided, since the lowest states are too close to rank with confidence. The spins lie 7.4 Å or more apart and hardly couple, so they would be paramagnetic at all but the lowest temperatures."]}, "run_times": {"this_property": ["HSE06 single point with band energies (10 atoms, 25 k-points, bands at 3 k-points, spin-polarised): 3.5 min on 16 vCPUs (Intel Xeon)."]}}